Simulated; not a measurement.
{"formula": "LaGe3N5", "space_group": "P2_12_12_1", "property": "spin–orbit splittings at the band edges", "method": {"name": "r²SCAN with spin–orbit coupling", "program": "dft", "known_error": "In our tests on 11 semiconductors with no atom heavier than tellurium, r²SCAN's split-off energies were typically 5% under the measured ones (in Carrier and Wei, arXiv:cond-mat/0403409), while its gaps are usually too narrow, and its spin splittings have had only one test against measurement (Sakano et al., arXiv:1205.3005)."}, "notes": ["The bands, and so the gap, were made self-consistent with spin–orbit coupling, with no atom moved.", "The remaining notes are on the crystal's structure and ground state.", "The gap in r²SCAN is typically 20 to 30% too narrow, by our tests."], "structure": {"cell": {"a": 4.995, "b": 8.23, "c": 11.803}, "sites": [["La", "4a", 0.0061, 0.0539, 0.179], ["Ge", "4a", 0.0023, 0.2911, 0.5831], ["Ge", "4a", 0.028, 0.1629, 0.8352], ["Ge", "4a", 0.0403, 0.4634, 0.0383], ["N", "4a", 0.0739, 0.3543, 0.9074], ["N", "4a", 0.1724, 0.3801, 0.1703], ["N", "4a", 0.1926, 0.2073, 0.6996], ["N", "4a", 0.202, 0.9804, 0.9012], ["N", "4a", 0.2332, 0.6435, 0.9813]], "relaxed_in": "r²SCAN", "starting_structure": "a guess, made by putting other elements into another crystal's structure, and relaxing or resizing it with learned potentials"}, "values": {"r²SCAN_gap_without_the_coupling_eV": 3.1, "r²SCAN_gap_with_the_coupling_eV": 3.1, "valence_top_at": "Γ", "conduction_bottom_at": "Γ", "valence_spin_splitting_meV": 0, "valence_spin_splitting_coefficient_α_eV_Å": "under 0.05", "conduction_spin_splitting_meV": 0, "conduction_spin_splitting_coefficient_α_eV_Å": "under 0.05"}, "ground_state": {"method": "r²SCAN", "program": "dft", "energy_above_hull_meV_per_atom": 0, "magnetic_order": "none"}, "notes_on_the_results": {"notes": ["Without the coupling, neither edge is a threefold level that lies clear of the other bands, so no split-off energy is given.", "Spins at the valence edge: the band's two branches lie within 1 meV of each other. Near Γ they have no splitting that is linear in k, or one with a coefficient under 0.05 eV Å. The fit gives about 0.015, which is too small to be resolved here.", "Spins at the conduction edge: the band's two branches lie within 1 meV of each other. Near Γ they have no splitting that is linear in k, or one with a coefficient under 0.05 eV Å. The fit gives about 0.011, which is too small to be resolved here."]}, "run_times": {"this_property": ["r²SCAN+SOC single point with band energies (36 atoms, 24 k-points, with a search for the band edges over many further k-points): 3.9 min on 16 vCPUs (AMD EPYC)."]}}